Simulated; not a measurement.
{"formula": "C28H29ClCuN3O4", "space_group": "P1", "property": "band gap", "method": {"name": "HSE06, without phonons or spin–orbit coupling, but for the values that name the coupling", "program": "dft", "known_error": ""}, "notes": ["Coordinates of k are in the reciprocal axes of the conventional cell."], "caution": "The crystal's structure or ground state is in some doubt; see the notes after the results.", "structure": {"cell": {"a": 7.536, "b": 8.794, "c": 9.365, "alpha": 81.78, "beta": 87.11, "gamma": 77.89}, "sites": [["N", "1a", -0.0009, -0.0009, 0.0004], ["N", "1a", 0.0286, 0.8546, 0.7475], ["N", "1a", 0.8328, 0.2264, 0.7932], ["H", "1a", 0.0099, 0.4153, 0.7989], ["H", "1a", 0.1179, 0.9685, 0.4882], ["H", "1a", 0.1022, 0.9145, 0.2087], ["H", "1a", 0.129, 0.5422, 0.5688], ["H", "1a", 0.1782, 0.7939, 0.0735], ["H", "1a", 0.1099, 0.7938, 0.4132], ["H", "1a", 0.2339, 0.2432, 0.8848], ["H", "1a", 0.2555, 0.268, 0.6127], ["H", "1a", 0.3062, 0.8107, 0.4962], ["H", "1a", 0.29, 0.1005, 0.105], ["H", "1a", 0.4017, 0.5271, 0.8738], ["H", "1a", 0.4359, 0.6569, 0.129], ["H", "1a", 0.4448, 0.0549, 0.4975], ["H", "1a", 0.4985, 0.4898, 0.6192], ["H", "1a", 0.5272, 0.0886, 0.2456], ["H", "1a", 0.5489, 0.775, 0.9106], ["H", "1a", 0.5844, 0.3607, 0.075], ["H", "1a", 0.6056, 0.813, 0.6475], ["H", "1a", 0.6782, 0.51, 0.2875], ["H", "1a", 0.6778, 0.3064, 0.4625], ["H", "1a", 0.7679, 0.939, 0.4099], ["H", "1a", 0.7495, 0.9658, 0.9388], ["H", "1a", 0.8584, 0.1557, 0.5373], ["H", "1a", 0.8214, 0.1274, 0.1467], ["H", "1a", 0.8466, 0.6476, 0.4301], ["H", "1a", 0.8476, 0.8238, 0.0808], ["H", "1a", 0.8943, 0.5809, 0.9939], ["H", "1a", 0.8926, 0.3481, 0.491], ["H", "1a", 1.0032, 0.2115, 0.0727], ["Cu", "1a", 0.068, 0.066, 0.7744], ["C", "1a", 0.0134, 0.5387, 0.7845], ["C", "1a", 0.0811, 0.608, 0.6575], ["C", "1a", 0.0874, 0.7671, 0.641], ["C", "1a", 0.147, 0.9156, 0.0954], ["C", "1a", 0.1579, 0.8408, 0.5023], ["C", "1a", 0.2918, 0.1427, 0.8301], ["C", "1a", 0.3211, 0.9828, 0.0732], ["C", "1a", 0.3118, 0.1581, 0.6785], ["C", "1a", 0.3734, 1.0006, 0.9147], ["C", "1a", 0.427, 0.0392, 0.6136], ["C", "1a", 0.4665, 0.8853, 0.1726], ["C", "1a", 0.484, 0.8835, 0.847], ["C", "1a", 0.5243, 0.4439, 0.8508], ["C", "1a", 0.5096, 0.7213, 0.1873], ["C", "1a", 0.5152, 0.9046, 0.6977], ["C", "1a", 0.5617, 0.9616, 0.2538], ["C", "1a", 0.5771, 0.4232, 0.7098], ["C", "1a", 0.6263, 0.352, 0.9635], ["C", "1a", 0.6465, 0.6368, 0.2786], ["C", "1a", 0.6971, 0.8771, 0.3466], ["C", "1a", 0.7313, 0.3111, 0.6836], ["C", "1a", 0.7403, 0.7142, 0.3592], ["C", "1a", 0.7811, 0.2454, 0.9306], ["C", "1a", 0.7923, 0.2791, 0.535], ["C", "1a", 0.878, 0.8937, 0.9795], ["C", "1a", 0.9021, 0.1467, 0.0473], ["C", "1a", 0.9482, 0.6302, 0.8925], ["C", "1a", 0.9564, 0.7873, 0.87], ["O", "1a", 0.1641, 0.2286, 0.3202], ["O", "1a", 0.1287, 0.5014, 0.3298], ["O", "1a", 0.2203, 0.3991, 0.1106], ["O", "1a", 0.4226, 0.3447, 0.306], ["Cl", "1a", 0.2335, 0.3685, 0.2669]], "relaxed_in": "r²SCAN+rVV10", "starting_structure": "a measured one from the Crystallography Open Database"}, "values": {"band_gap_eV": 3.6, "gap_type": "direct", "valence_top_at": "Γ", "conduction_bottom_at": "Γ", "least_direct_gap_eV": 3.6, "band_gap_with_spin_orbit_eV": 3.59}, "ground_state": {"method": "r²SCAN+rVV10", "program": "dft", "energy_above_hull_meV_per_atom": 305, "band_gap_eV": 2.35, "magnetic_order": "none"}, "notes_on_the_results": {"notes": ["The valence bands are as high at the zone-boundary point k = (0, 0.5, 0), to within 0.01 eV.", "The conduction bands are as low at the zone-boundary point k = (0.5, 0.5, 0), to within 0.01 eV.", "The gap with spin–orbit coupling is HSE06's, less the 0.01 eV that the coupling takes from the gap in r²SCAN on this structure.", "The remaining notes are on the crystal's structure and ground state.", "The crystal's relaxation moved far from the starting structure."]}, "run_times": {"this_property": ["HSE06 single point with band energies (66 atoms, 18 k-points, bands at 6 k-points): 41 s on 32 vCPUs (AMD EPYC).", "r²SCAN single point, 2 runs (66 atoms): 12 s (18 k-points) and 40 s (75 k-points) on 16 vCPUs (AMD EPYC).", "r²SCAN single point with band energies, 2 runs (66 atoms, 18 k-points): 24 s (bands at 23 k-points) and 59 s (bands at 80 k-points) on 16 vCPUs (AMD EPYC).", "r²SCAN+SOC single point with band energies (66 atoms, 18 k-points, with a search for the band edges over many further k-points): 2.5 min on 16 vCPUs (AMD EPYC).", "Together these used 98 vCPU-minutes.", "Of these, the runs added for a study of the band edges with spin–orbit coupling (methods run: r²SCAN, r²SCAN+SOC) used 76 vCPU-minutes.", "A calculation may also rest on runs that weren't added for it."]}}